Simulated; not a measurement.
{"formula": "Rb2SrP4O12", "space_group": "I-4", "property": "orbital make-up of the electronic states", "method": {"name": "r²SCAN, with Löwdin's projections of the states", "program": "our DFT code", "known_error": "In our tests on 61 crystals, our DFT code and VASP agreed within 0.05 eV on a centre and 1 point on a share nine times in ten, but another choice of orbitals often changes a share by 10 to 60% of itself, and typically moves a centre by 0.1 eV, or by 0.3 for an early metal's d and 0.7 for a metal's p."}, "notes": ["Our DFT code projects the states on free atoms' orbitals, made orthogonal by Löwdin's method, and our own script averages over energy, so counts and shares are approximate.", "A shell's centre is the mean energy of the middle 80% of its filled states, over all its element's atoms, and its marks are the means around their 10% and 90% points. Its count includes its share of the bonds, so a formally empty shell has one too.", "What a shell has below the lowest energy that is counted, as in the 2s bands of N, O and F, is left out, so its count can be short.", "Energies are from the valence-band top, and states are counted down to −12 eV, or −17 for Rb 4p. A shell may have gaps between its marks, so its centre is a mean and needn't be a level. Weight in a distant band can pull a mark far out, and the centre too.", "The shares of the highest filled and the lowest empty state are means over any states that are degenerate with them. Those within 0.3 eV can differ, since a flatter band nearby can outweigh that state.", "The empty d shell of Sr is projected on for the shares, and not for the counts.", "The d shell of Sr is wide enough to take in part of the neighbours' states, so its weight in the filled states can be too high.", "These states are calculated without spin–orbit coupling, which would split Rb 4p.", "The remaining notes are on the crystal's structure and ground state.", "The gap in r²SCAN is typically 20 to 30% too narrow, by our tests."], "caution": "Some of these results are doubtful; see the notes after them.", "values": {"filled_shells": {"Rb 4p": {"electrons_per_atom": 6.0, "centre_eV": -7.7, "lower_mark_eV": -8.0, "upper_mark_eV": -7.3}, "P 3p": {"electrons_per_atom": 1.2, "centre_eV": -4.98, "lower_mark_eV": -9.2, "upper_mark_eV": -1.3}, "O 2p": {"electrons_per_atom": 5.0, "centre_eV": -2.19, "lower_mark_eV": -6.4, "upper_mark_eV": -0.2}}, "shares_within_0.3_eV_of_the_valence_band_top_percent": {"O 2p": 96, "Sr 4d": 1, "P 3p": 1, "the rest": 3}, "shares_within_0.3_eV_of_the_conduction_band_bottom_percent": {"O 2p": 3, "the rest": 96}, "shares_of_the_highest_filled_state_percent": {"O 2p": 97, "P 3p": 1, "the rest": 2}, "shares_of_the_lowest_empty_state_percent": {"O 2p": 2, "the rest": 98}}, "structure": {"cell": {"a": 7.609, "c": 10.291}, "sites": [["Rb", "4e", 0, 0, 0.1731], ["Sr", "2c", 0, 0.5, 0.25], ["P", "8g", 0.1583, 0.2128, 0.5302], ["O", "8g", 0.048, 0.8099, 0.5662], ["O", "8g", 0.1252, 0.6864, 0.0471], ["O", "8g", 0.1851, 0.7471, 0.3447]], "relaxed_in": "r²SCAN", "starting_structure": "a calculated one from the Materials Project"}, "ground_state": {"method": "r²SCAN", "program": "our DFT code", "energy_above_hull_meV_per_atom": 0, "magnetic_order": "none"}, "notes_on_the_results": {"notes": ["The highest energy at which Rb 4p holds most of the states is −7.53 eV, and the next band begins 0.10 eV above that.", "The rest of the states lies in shells that aren't named, such as most elements' outer s, or in no orbital, as between the atoms. At the conduction-band bottom it is so large that the named shells are a poor description. Most metals' empty p shells aren't projected on, so their neighbours' counts and shares take in part of that weight."]}, "run_times": {"this_property": ["Our DFT code, r²SCAN single point with density of states, 2 runs (19 atoms, 5×5×5 k-mesh, 11×11×11 k-mesh for the density of states): 31 to 79 s each on 16 vCPUs.", "Of these, the runs added for the analysis of the shells (methods run: r²SCAN) used 21 vCPU-minutes.", "Of these, the runs added for the analysis of the band edges (methods run: r²SCAN) used 8.3 vCPU-minutes.", "A calculation may also rest on runs that weren't added for it."]}}